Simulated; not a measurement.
{"material": "amorphous Be₀.₈Al₀.₂O₁.₁ on InGaAs₂", "family": "amorphous insulators on silicon, germanium and other cubic channels", "design": {"channel": "InGaAs2", "host": "Be", "guest": "Al", "share": 0.2, "nitrogen": 0}, "what": "one periodic stack of amorphous Be₀.₈Al₀.₂O₁.₁ and InGaAs₂(001), with two interfaces", "formula": "Al18Be72Ga24In24As40O111", "method": "A stack is periodic, with two abrupt interfaces on InGaAs₂(001), and has no native oxide, interlayer, hydrogen or fixed charge. Both of the channel's faces end in Ga and In. The insulator has just enough extra anions to take the electrons of the faces' cut bonds. The channel is an unstrained, ordered cell of eight atoms, and not a random alloy. The insulator was melted and quenched between the faces by the learned potential PET-MAD, with every mass set to 25 u, under restraints that keep the channel whole, its back bonds free of anions, the anions apart and the film unpolarised. Then r²SCAN relaxed it for up to about eight steps at one k-point, with the channel's inner planes held, and lined up the two sides by the potentials at their atoms. The insulator's edges are medians over 6 cells of the glass alone, which PET-MAD quenched and r²SCAN relaxed. They are from PBE0 with 1/ε∞ of exact exchange, in one snapshot of PET-MAD's zero-point and 300 K vibrations. The channel's edges are HSE06's at r²SCAN's lattice, with the valence edge raised as spin–orbit coupling raises r²SCAN's. The code is our DFT code, but for the channel's lattice and spin–orbit shift and the glass's ε∞, which are VASP's.", "check_against_measurements": {"summary": "This method failed its check, against internal photoemission from one group on 12 channels and photoemission from seven groups on silicon. Between channels, a change in the insulator's conduction edge over the channel's valence edge was 0.68 eV off (root mean square), where 0.5 was allowed and predicting no change gives 0.70. A change of insulator was 0.69 eV off for electrons, against 0.64, and 0.87 for holes, against 0.92. Without silica, both were about twice as far off as predicting no change. Against internal photoemission, the conduction edges of insulators other than silica lay 0.5 eV too low on silicon, on average, and 0.5 eV too high on germanium. Barriers for holes were 0.7 eV too high on average, and Al₂O₃'s and HfO₂'s on silicon 0.9 to 2.3 eV too high. Nine of the alloy channels weren't compared, SiGe among them. The channel's gap, which the barrier for electrons subtracts, is unchecked, as are the density, the permittivity and the bonds.", "properties": {}}, "caveats": ["The potential feels no long-range field, and it sets where the ions near the interface end up, and so the interface's dipole. Melting eight pairs again in r²SCAN moved their mean barriers by up to 0.7 eV, and the standard errors leave that out.", "A stack has a gap if r²SCAN gives it over 0.3 eV at its one k-point. The others are averaged in, and the mean is unsound if they are the majority.", "By our own rule, a cell is partly crystallised if its cations' strongest Bragg peak is over half a perfect crystal's. Glassy ones have 0.15 to 0.4 of it, and some lie between.", "The hybrid's gaps of these glasses can miss those of real films by about 2 eV either way. Silica's is 9.9 eV against a measured 8.9 (Afanas'ev and Stesmans, 2000)."], "this_stack": {"electron_barrier_ev": 3.78, "hole_barrier_ev": 3.701, "r2scan_gap_at_one_k_point_ev": 1.377}, "mean_of_all_stacks": {"electron_barrier_ev": 3.796, "hole_barrier_ev": 3.685, "percent_with_a_gap": 100.0}, "partly_crystallised": false, "strongest_bragg_peak_of_the_cations": 0.124, "mean_atom_of_the_channel_faces": {"bonds_to_insulator_anions": 2.25, "bonds_to_insulator_cations": 0.375, "bonds_along_the_face": 0.0, "share_with_under_four_bonds": 0.062}, "largest_force_left_ev_angstrom": 0.032, "quench_ps": 14.4, "structure_from_learned_potential": {"lattice_angstrom": [[11.782, 0.0, 0.0], [0.0, 11.782, 0.0], [0.0, 0.0, 30.641]], "sites_fractional": [["Ga", 0.0049, 0.993, 0.4732], ["In", 0.2103, 0.235, 0.4861], ["Ga", 0.9598, 0.5011, 0.4789], ["In", 0.3151, 0.7667, 0.4886], ["Ga", 0.493, 0.0291, 0.4851], ["In", 0.7963, 0.2584, 0.4982], ["Ga", 0.5444, 0.511, 0.4722], ["In", 0.767, 0.7634, 0.4737], ["As", 0.1025, 0.3812, 0.4378], ["As", 0.3729, 0.139, 0.4352], ["As", 0.1315, 0.8581, 0.4349], ["As", 0.4009, 0.6245, 0.4318], ["As", 0.6361, 0.3527, 0.4369], ["As", 0.8893, 0.1331, 0.4342], ["As", 0.607, 0.8877, 0.4383], ["As", 0.879, 0.6278, 0.4242], ["Ga", 0.0005, 0.2539, 0.3846], ["In", 0.2484, 0.9987, 0.3871], ["Ga", 0.0107, 0.7508, 0.3841], ["In", 0.2484, 0.5013, 0.3868], ["Ga", 0.5027, 0.2478, 0.3866], ["In", 0.7484, 0.0043, 0.3871], ["Ga", 0.5039, 0.7579, 0.3843], ["In", 0.7435, 0.4916, 0.3837], ["As", 0.1151, 0.125, 0.3364], ["As", 0.385, 0.375, 0.3364], ["As", 0.1151, 0.625, 0.3364], ["As", 0.385, 0.875, 0.3364], ["As", 0.6151, 0.125, 0.3364], ["As", 0.885, 0.375, 0.3364], ["As", 0.6151, 0.625, 0.3364], ["As", 0.885, 0.875, 0.3364], ["Ga", 0.0, 0.0, 0.2884], ["In", 0.25, 0.25, 0.2884], ["Ga", 0.0, 0.5, 0.2884], ["In", 0.25, 0.75, 0.2884], ["Ga", 0.5, 0.0, 0.2884], ["In", 0.75, 0.25, 0.2884], ["Ga", 0.5, 0.5, 0.2884], ["In", 0.75, 0.75, 0.2884], ["As", 0.1151, 0.375, 0.2403], ["As", 0.385, 0.125, 0.2403], ["As", 0.1151, 0.875, 0.2403], ["As", 0.385, 0.625, 0.2403], ["As", 0.6151, 0.375, 0.2403], ["As", 0.885, 0.125, 0.2403], ["As", 0.6151, 0.875, 0.2403], ["As", 0.885, 0.625, 0.2403], ["Ga", 0.0, 0.25, 0.1923], ["In", 0.25, 0.0, 0.1923], ["Ga", 0.0, 0.75, 0.1923], ["In", 0.25, 0.5, 0.1923], ["Ga", 0.5, 0.25, 0.1923], ["In", 0.75, 0.0, 0.1923], ["Ga", 0.5, 0.75, 0.1923], ["In", 0.75, 0.5, 0.1923], ["As", 0.1151, 0.125, 0.1442], ["As", 0.385, 0.375, 0.1442], ["As", 0.1151, 0.625, 0.1442], ["As", 0.385, 0.875, 0.1442], ["As", 0.6151, 0.125, 0.1442], ["As", 0.885, 0.375, 0.1442], ["As", 0.6151, 0.625, 0.1442], ["As", 0.885, 0.875, 0.1442], ["Ga", 0.0039, 0.0024, 0.0962], ["In", 0.2462, 0.2544, 0.0966], ["Ga", 0.9885, 0.5071, 0.0973], ["In", 0.2432, 0.758, 0.0962], ["Ga", 0.5009, 0.0014, 0.097], ["In", 0.7484, 0.2559, 0.0931], ["Ga", 0.4921, 0.5049, 0.0951], ["In", 0.7517, 0.7487, 0.0987], ["As", 0.121, 0.405, 0.0512], ["As", 0.3677, 0.1089, 0.0505], ["As", 0.1155, 0.8849, 0.0463], ["As", 0.3778, 0.6398, 0.045], ["As", 0.6049, 0.3835, 0.0452], ["As", 0.8981, 0.1311, 0.0447], ["As", 0.6357, 0.8879, 0.0525], ["As", 0.8682, 0.6242, 0.046], ["Ga", 0.0418, 0.252, 0.0096], ["In", 0.2814, 0.9595, 0.9913], ["Ga", 0.9832, 0.7649, 0.0043], ["In", 0.2031, 0.5682, 0.9969], ["Ga", 0.466, 0.2531, 0.011], ["In", 0.7857, 0.9798, 0.9979], ["Ga", 0.5115, 0.7725, 0.0071], ["In", 0.7004, 0.5426, 0.9952], ["Al", 0.4273, 0.3041, 0.9301], ["Al", 0.4071, 0.3671, 0.8037], ["O", 0.0817, 0.1871, 0.8728], ["Be", 0.7228, 0.7202, 0.5808], ["Be", 0.9311, 0.6639, 0.5541], ["Be", 0.6378, 0.6262, 0.8377], ["Be", 0.9142, 0.8448, 0.6156], ["Be", 0.9679, 0.6558, 0.7938], ["O", 0.9105, 0.6543, 0.907], ["O", 0.3055, 0.2603, 0.8167], ["O", 0.6135, 0.7049, 0.6999], ["O", 0.882, 0.89, 0.4941], ["O", 0.6959, 0.3728, 0.8656], ["O", 0.9814, 0.7438, 0.8295], ["O", 0.7959, 0.8226, 0.7234], ["O", 0.2619, 0.1445, 0.727], ["O", 0.3271, 0.3866, 0.7523], ["O", 0.9577, 0.4269, 0.7335], ["O", 0.4571, 0.9089, 0.9825], ["Al", 0.8858, 0.4306, 0.7848], ["O", 0.7758, 0.1485, 0.5529], ["Be", 0.9279, 0.4411, 0.5723], ["O", 0.9672, 0.6693, 0.7441], ["O", 0.8386, 0.9431, 0.5882], ["Be", 0.7916, 0.102, 0.9119], ["O", 0.7573, 0.6812, 0.8375], ["O", 0.8703, 0.1968, 0.7504], ["O", 0.3815, 0.7192, 0.6789], ["Be", 0.2271, 0.5515, 0.905], ["O", 0.5602, 0.036, 0.814], ["O", 0.9245, 0.0929, 0.8284], ["Be", 0.7203, 0.8819, 0.615], ["Be", 0.5598, 0.6812, 0.9201], ["O", 0.4311, 0.2892, 0.679], ["O", 0.4343, 0.7021, 0.5441], ["O", 0.2029, 0.748, 0.6249], ["Be", 0.8535, 0.8892, 0.7614], ["O", 0.5537, 0.132, 0.524], ["O", 0.9959, 0.3536, 0.5987], ["O", 0.861, 0.2127, 0.9028], ["Be", 0.8862, 0.0837, 0.5762], ["O", 0.5473, 0.3681, 0.7897], ["Be", 0.1569, 0.1745, 0.6909], ["O", 0.2907, 0.2711, 0.9051], ["Be", 0.5097, 0.6863, 0.6727], ["Al", 0.336, 0.7527, 0.9096], ["O", 0.1455, 0.1868, 0.556], ["O", 0.664, 0.6013, 0.488], ["Be", 0.3778, 0.3878, 0.7022], ["Be", 0.735, 0.1789, 0.747], ["O", 0.8313, 0.8476, 0.8776], ["O", 0.3271, 0.4956, 0.6782], ["Be", 0.6343, 0.4596, 0.8993], ["Be", 0.8506, 0.6338, 0.6364], ["O", 0.1804, 0.8193, 0.7985], ["O", 0.5945, 0.6735, 0.9705], ["O", 0.0126, 0.6107, 0.517], ["O", 0.7572, 0.5617, 0.6604], ["Al", 0.2354, 0.2569, 0.7645], ["O", 0.5639, 0.5992, 0.7962], ["Be", 0.6186, 0.4913, 0.7707], ["Be", 0.1845, 0.4473, 0.6878], ["Be", 0.3162, 0.999, 0.5589], ["Be", 0.5362, 0.8272, 0.806], ["Be", 0.0998, 0.4273, 0.6126], ["Be", 0.3261, 0.7833, 0.6409], ["Be", 0.6503, 0.1116, 0.5593], ["Al", 0.1185, 0.7759, 0.8508], ["Be", 0.2529, 0.4384, 0.5761], ["O", 0.5118, 0.1976, 0.9543], ["Be", 0.1142, 0.8711, 0.7614], ["O", 0.3453, 0.6046, 0.9055], ["Be", 0.9256, 0.8872, 0.9165], ["Be", 0.2674, 0.512, 0.7561], ["Be", 0.6549, 0.1202, 0.8279], ["Be", 0.9454, 0.0426, 0.6531], ["O", 0.968, 0.6669, 0.6667], ["Be", 0.4472, 0.6566, 0.7861], ["O", 0.9248, 0.5694, 0.5946], ["O", 0.9293, 0.4447, 0.8947], ["O", 0.7825, 0.9177, 0.8017], ["Be", 0.4547, 0.0598, 0.7827], ["O", 0.1393, 0.2413, 0.9639], ["Be", 0.4371, 0.5743, 0.5533], ["Be", 0.3146, 0.8558, 0.7996], ["O", 0.7139, 0.0602, 0.8669], ["O", 0.4844, 0.4754, 0.5258], ["O", 0.3478, 0.9797, 0.7798], ["Be", 0.2592, 0.2463, 0.5734], ["O", 0.0927, 0.271, 0.7813], ["Be", 0.3111, 0.111, 0.6331], ["O", 0.1765, 0.9348, 0.7243], ["O", 0.0093, 0.766, 0.5849], ["Be", 0.724, 0.0148, 0.6914], ["O", 0.1477, 0.0665, 0.4893], ["Al", 0.1765, 0.1618, 0.915], ["Be", 0.2677, 0.0151, 0.7421], ["Be", 0.8544, 0.54, 0.9141], ["O", 0.6194, 0.3762, 0.6446], ["Be", 0.6642, 0.8005, 0.7265], ["O", 0.1395, 0.3934, 0.8522], ["Be", 0.5753, 0.2493, 0.7605], ["Be", 0.4274, 0.3782, 0.5536], ["O", 0.9156, 0.3139, 0.8234], ["Be", 0.6734, 0.3498, 0.8149], ["Al", 0.0705, 0.6346, 0.6216], ["Be", 0.9117, 0.1304, 0.7119], ["O", 0.197, 0.724, 0.5351], ["O", 0.6327, 0.8247, 0.5789], ["O", 0.1938, 0.9556, 0.5651], ["O", 0.2027, 0.0206, 0.9317], ["O", 0.3017, 0.3388, 0.5381], ["Al", 0.8418, 0.9831, 0.8501], ["O", 0.0362, 0.0998, 0.6986], ["O", 0.4695, 0.1663, 0.7528], ["Al", 0.644, 0.5147, 0.6262], ["O", 0.3546, 0.3372, 0.9805], ["Be", 0.9591, 0.1324, 0.8786], ["Be", 0.49, 0.9043, 0.9332], ["O", 0.4103, 0.9294, 0.5293], ["O", 0.9761, 0.8984, 0.6612], ["Be", 0.3419, 0.6183, 0.7059], ["Be", 0.8919, 0.9319, 0.5403], ["O", 0.5065, 0.4167, 0.9127], ["O", 0.6577, 0.2647, 0.721], ["O", 0.3469, 0.1178, 0.5811], ["O", 0.4217, 0.8718, 0.6173], ["Be", 0.6418, 0.3722, 0.696], ["O", 0.8027, 0.7606, 0.6224], ["O", 0.7394, 0.4971, 0.9328], ["Be", 0.3969, 0.5292, 0.6352], ["Be", 0.6751, 0.5902, 0.6987], ["O", 0.206, 0.3433, 0.6088], ["Be", 0.5096, 0.3081, 0.6358], ["O", 0.5694, 0.0825, 0.5987], ["Al", 0.9333, 0.786, 0.7037], ["O", 0.9669, 0.1233, 0.6137], ["O", 0.6737, 0.5844, 0.5781], ["O", 0.3581, 0.6023, 0.7549], ["O", 0.8955, 0.8611, 0.9693], ["Al", 0.0394, 0.5016, 0.8617], ["Be", 0.1804, 0.8844, 0.9174], ["O", 0.8361, 0.0691, 0.679], ["O", 0.4162, 0.7729, 0.806], ["Be", 0.4427, 0.5168, 0.885], ["O", 0.2487, 0.8308, 0.8743], ["O", 0.6071, 0.8464, 0.8483], ["Be", 0.1284, 0.6139, 0.538], ["O", 0.7098, 0.0803, 0.9521], ["O", 0.2544, 0.8097, 0.954], ["O", 0.3658, 0.4466, 0.8488], ["Be", 0.9063, 0.1922, 0.7981], ["Al", 0.8387, 0.3363, 0.8757], ["Be", 0.0511, 0.333, 0.7384], ["Be", 0.658, 0.9668, 0.7752], ["O", 0.9704, 0.5333, 0.8121], ["O", 0.9851, 0.8933, 0.746], ["O", 0.366, 0.5032, 0.5883], ["O", 0.16, 0.5289, 0.7308], ["O", 0.8066, 0.6972, 0.5384], ["Al", 0.0188, 0.5564, 0.7102], ["O", 0.1244, 0.6201, 0.8823], ["O", 0.1983, 0.4658, 0.9415], ["Be", 0.2355, 0.3418, 0.9535], ["Al", 0.5161, 0.9902, 0.6389], ["O", 0.0943, 0.5059, 0.6564], ["Be", 0.2661, 0.3452, 0.8573], ["O", 0.9119, 0.0203, 0.905], ["Al", 0.4869, 0.8266, 0.5665], ["O", 0.9804, 0.0304, 0.5388], ["O", 0.19, 0.1495, 0.6425], ["O", 0.4789, 0.7839, 0.915], ["O", 0.6518, 0.9402, 0.6571], ["O", 0.0542, 0.8284, 0.9057], ["O", 0.5145, 0.5841, 0.641], ["Al", 0.0785, 0.2215, 0.6065], ["O", 0.6931, 0.0494, 0.7387], ["O", 0.5743, 0.5899, 0.8825], ["Be", 0.1146, 0.0595, 0.54], ["Be", 0.0347, 0.6896, 0.9207], ["Be", 0.5917, 0.973, 0.8635], ["Be", 0.0572, 0.9685, 0.7057], ["O", 0.4092, 0.0713, 0.6662], ["O", 0.7415, 0.4466, 0.7884], ["Be", 0.4792, 0.1612, 0.5724], ["Be", 0.7184, 0.5946, 0.532], ["O", 0.0665, 0.663, 0.9711], ["O", 0.8774, 0.4158, 0.5231], ["O", 0.1459, 0.5342, 0.5781], ["Be", 0.5839, 0.0942, 0.9386], ["O", 0.5947, 0.8571, 0.7623], ["O", 0.529, 0.0057, 0.9076], ["Be", 0.8723, 0.72, 0.8635], ["Be", 0.4128, 0.1678, 0.705], ["O", 0.6847, 0.2173, 0.7988], ["O", 0.6187, 0.4875, 0.7196], ["Be", 0.7313, 0.8115, 0.8411], ["Al", 0.1529, 0.8172, 0.5767], ["O", 0.478, 0.2912, 0.5872], ["Be", 0.0718, 0.2843, 0.8342], ["O", 0.1478, 0.3164, 0.7038]]}, "structure_after_r2scan": {"lattice_angstrom": [[11.782, 0.0, 0.0], [0.0, 11.782, 0.0], [0.0, 0.0, 30.641]], "sites_fractional": [["Ga", 0.0022, 0.9869, 0.4713], ["In", 0.2088, 0.2278, 0.484], ["Ga", 0.9547, 0.4935, 0.4779], ["In", 0.3138, 0.7624, 0.4881], ["Ga", 0.4903, 0.0196, 0.4833], ["In", 0.7909, 0.2515, 0.4973], ["Ga", 0.5403, 0.5053, 0.4701], ["In", 0.7635, 0.7553, 0.472], ["As", 0.1001, 0.3769, 0.4372], ["As", 0.3722, 0.1337, 0.4343], ["As", 0.1308, 0.8501, 0.4347], ["As", 0.3981, 0.6219, 0.4308], ["As", 0.6329, 0.3453, 0.4364], ["As", 0.8878, 0.1305, 0.4335], ["As", 0.6049, 0.8818, 0.4373], ["As", 0.8782, 0.6221, 0.4228], ["Ga", 0.9986, 0.2513, 0.3841], ["In", 0.2447, 0.9944, 0.3871], ["Ga", 0.0081, 0.7479, 0.3837], ["In", 0.2455, 0.4985, 0.3871], ["Ga", 0.4999, 0.2446, 0.3861], ["In", 0.7469, 0.0024, 0.3873], ["Ga", 0.5018, 0.755, 0.3838], ["In", 0.7397, 0.4872, 0.3838], ["As", 0.1151, 0.125, 0.3364], ["As", 0.385, 0.375, 0.3364], ["As", 0.1151, 0.625, 0.3364], ["As", 0.385, 0.875, 0.3364], ["As", 0.6151, 0.125, 0.3364], ["As", 0.885, 0.375, 0.3364], ["As", 0.6151, 0.625, 0.3364], ["As", 0.885, 0.875, 0.3364], ["Ga", 0.0, 0.0, 0.2884], ["In", 0.25, 0.25, 0.2884], ["Ga", 0.0, 0.5, 0.2884], ["In", 0.25, 0.75, 0.2884], ["Ga", 0.5, 0.0, 0.2884], ["In", 0.75, 0.25, 0.2884], ["Ga", 0.5, 0.5, 0.2884], ["In", 0.75, 0.75, 0.2884], ["As", 0.1151, 0.375, 0.2403], ["As", 0.385, 0.125, 0.2403], ["As", 0.1151, 0.875, 0.2403], ["As", 0.385, 0.625, 0.2403], ["As", 0.6151, 0.375, 0.2403], ["As", 0.885, 0.125, 0.2403], ["As", 0.6151, 0.875, 0.2403], ["As", 0.885, 0.625, 0.2403], ["Ga", 0.0, 0.25, 0.1923], ["In", 0.25, 0.0, 0.1923], ["Ga", 0.0, 0.75, 0.1923], ["In", 0.25, 0.5, 0.1923], ["Ga", 0.5, 0.25, 0.1923], ["In", 0.75, 0.0, 0.1923], ["Ga", 0.5, 0.75, 0.1923], ["In", 0.75, 0.5, 0.1923], ["As", 0.1151, 0.125, 0.1442], ["As", 0.385, 0.375, 0.1442], ["As", 0.1151, 0.625, 0.1442], ["As", 0.385, 0.875, 0.1442], ["As", 0.6151, 0.125, 0.1442], ["As", 0.885, 0.375, 0.1442], ["As", 0.6151, 0.625, 0.1442], ["As", 0.885, 0.875, 0.1442], ["Ga", 0.0049, 0.0002, 0.0957], ["In", 0.2492, 0.2511, 0.0961], ["Ga", 0.99, 0.5052, 0.0965], ["In", 0.2466, 0.754, 0.0954], ["Ga", 0.5019, 0.9998, 0.0966], ["In", 0.7498, 0.2535, 0.0926], ["Ga", 0.4941, 0.5023, 0.0943], ["In", 0.7536, 0.7465, 0.0978], ["As", 0.1229, 0.4012, 0.0501], ["As", 0.3661, 0.1018, 0.0492], ["As", 0.1148, 0.8795, 0.0455], ["As", 0.3792, 0.6341, 0.0433], ["As", 0.6046, 0.3779, 0.044], ["As", 0.8982, 0.1271, 0.0438], ["As", 0.6354, 0.8852, 0.0513], ["As", 0.8681, 0.6188, 0.0444], ["Ga", 0.0431, 0.2476, 0.0087], ["In", 0.2795, 0.9505, 0.9895], ["Ga", 0.983, 0.7588, 0.0026], ["In", 0.2034, 0.5628, 0.9949], ["Ga", 0.4653, 0.2457, 0.01], ["In", 0.7871, 0.9743, 0.9965], ["Ga", 0.5125, 0.7679, 0.0055], ["In", 0.6985, 0.5372, 0.9935], ["Al", 0.4266, 0.2953, 0.929], ["Al", 0.4065, 0.3563, 0.8021], ["O", 0.0814, 0.1779, 0.8708], ["Be", 0.7206, 0.7099, 0.5789], ["Be", 0.9278, 0.6535, 0.5525], ["Be", 0.6373, 0.6157, 0.8358], ["Be", 0.9123, 0.834, 0.6133], ["Be", 0.9682, 0.6469, 0.7921], ["O", 0.9095, 0.6464, 0.9053], ["O", 0.308, 0.2477, 0.8163], ["O", 0.609, 0.6948, 0.698], ["O", 0.8772, 0.8834, 0.491], ["O", 0.6952, 0.3657, 0.8632], ["O", 0.98, 0.7356, 0.8274], ["O", 0.7945, 0.8094, 0.7219], ["O", 0.2544, 0.1311, 0.7259], ["O", 0.3246, 0.3702, 0.7501], ["O", 0.9577, 0.4175, 0.732], ["O", 0.4557, 0.9026, 0.9803], ["Al", 0.8854, 0.4219, 0.7831], ["O", 0.7735, 0.1378, 0.551], ["Be", 0.9235, 0.431, 0.5713], ["O", 0.9707, 0.66, 0.7423], ["O", 0.8369, 0.9323, 0.5856], ["Be", 0.791, 0.0937, 0.9101], ["O", 0.7565, 0.6717, 0.8356], ["O", 0.8701, 0.1867, 0.7481], ["O", 0.3754, 0.7038, 0.677], ["Be", 0.2261, 0.5435, 0.9032], ["O", 0.5577, 0.0278, 0.8121], ["O", 0.9241, 0.0835, 0.826], ["Be", 0.7182, 0.8713, 0.6133], ["Be", 0.5583, 0.6737, 0.9181], ["O", 0.433, 0.2776, 0.676], ["O", 0.4331, 0.6917, 0.5421], ["O", 0.1992, 0.7379, 0.6228], ["Be", 0.8529, 0.8766, 0.7598], ["O", 0.552, 0.1211, 0.5222], ["O", 0.9935, 0.3429, 0.5968], ["O", 0.8601, 0.2042, 0.9003], ["Be", 0.884, 0.0735, 0.5742], ["O", 0.546, 0.3571, 0.787], ["Be", 0.1546, 0.1636, 0.6891], ["O", 0.2897, 0.2634, 0.9037], ["Be", 0.5046, 0.6738, 0.6712], ["Al", 0.3352, 0.7441, 0.9072], ["O", 0.1425, 0.1774, 0.5545], ["O", 0.6613, 0.5939, 0.4856], ["Be", 0.3759, 0.3732, 0.7001], ["Be", 0.7345, 0.169, 0.7447], ["O", 0.8299, 0.8389, 0.8755], ["O", 0.3258, 0.4804, 0.676], ["Be", 0.633, 0.4508, 0.8978], ["Be", 0.8485, 0.6231, 0.6348], ["O", 0.1792, 0.8078, 0.7959], ["O", 0.5945, 0.6686, 0.9683], ["O", 0.0098, 0.6025, 0.5152], ["O", 0.7542, 0.553, 0.6587], ["Al", 0.2372, 0.2398, 0.7649], ["O", 0.5646, 0.589, 0.7938], ["Be", 0.6181, 0.4811, 0.7681], ["Be", 0.1819, 0.4331, 0.685], ["Be", 0.3138, 0.9888, 0.5566], ["Be", 0.5343, 0.8169, 0.8031], ["Be", 0.0972, 0.4174, 0.6102], ["Be", 0.3217, 0.7721, 0.6397], ["Be", 0.6484, 0.101, 0.5579], ["Al", 0.1174, 0.7671, 0.8487], ["Be", 0.251, 0.4296, 0.5744], ["O", 0.5105, 0.1884, 0.9532], ["Be", 0.1129, 0.858, 0.7586], ["O", 0.3446, 0.5961, 0.903], ["Be", 0.9252, 0.8796, 0.9147], ["Be", 0.266, 0.496, 0.7546], ["Be", 0.6532, 0.1111, 0.8259], ["Be", 0.9447, 0.0323, 0.6513], ["O", 0.9661, 0.6562, 0.6648], ["Be", 0.4461, 0.6433, 0.7841], ["O", 0.9218, 0.5594, 0.5928], ["O", 0.9278, 0.4367, 0.8927], ["O", 0.7814, 0.9085, 0.7995], ["Be", 0.4528, 0.0487, 0.7805], ["O", 0.139, 0.234, 0.9624], ["Be", 0.4346, 0.5641, 0.5517], ["Be", 0.3129, 0.8442, 0.7972], ["O", 0.7129, 0.0507, 0.8645], ["O", 0.4805, 0.4658, 0.5234], ["O", 0.3465, 0.9676, 0.7769], ["Be", 0.2552, 0.2377, 0.5713], ["O", 0.0944, 0.262, 0.7794], ["Be", 0.3096, 0.0997, 0.6311], ["O", 0.1754, 0.92, 0.7209], ["O", 0.0066, 0.7555, 0.5829], ["Be", 0.7229, 0.0051, 0.6894], ["O", 0.145, 0.0615, 0.4868], ["Al", 0.176, 0.154, 0.9136], ["Be", 0.2652, 0.002, 0.7393], ["Be", 0.8531, 0.5321, 0.9127], ["O", 0.6201, 0.3653, 0.6416], ["Be", 0.6619, 0.7894, 0.7245], ["O", 0.1392, 0.3845, 0.8502], ["Be", 0.5741, 0.2388, 0.7582], ["Be", 0.4261, 0.3658, 0.5503], ["O", 0.9147, 0.3049, 0.8213], ["Be", 0.6728, 0.3406, 0.8127], ["Al", 0.0687, 0.6249, 0.6198], ["Be", 0.9103, 0.1186, 0.7099], ["O", 0.194, 0.7147, 0.5331], ["O", 0.6309, 0.8151, 0.577], ["O", 0.1911, 0.9458, 0.5621], ["O", 0.2025, 0.0124, 0.9293], ["O", 0.2997, 0.3287, 0.5359], ["Al", 0.8409, 0.9739, 0.8479], ["O", 0.0338, 0.0864, 0.6958], ["O", 0.4683, 0.1549, 0.75], ["Al", 0.6424, 0.5051, 0.6242], ["O", 0.3544, 0.3298, 0.979], ["Be", 0.9584, 0.1242, 0.8764], ["Be", 0.4883, 0.8966, 0.9313], ["O", 0.4068, 0.9175, 0.527], ["O", 0.9738, 0.8869, 0.6589], ["Be", 0.3353, 0.6034, 0.7045], ["Be", 0.8883, 0.9233, 0.5375], ["O", 0.5055, 0.4074, 0.9107], ["O", 0.656, 0.2534, 0.7183], ["O", 0.3451, 0.1067, 0.5789], ["O", 0.419, 0.8599, 0.6158], ["Be", 0.6407, 0.3614, 0.6934], ["O", 0.8008, 0.7499, 0.6201], ["O", 0.7377, 0.4891, 0.9311], ["Be", 0.3947, 0.5181, 0.6336], ["Be", 0.6715, 0.5803, 0.6969], ["O", 0.2036, 0.3339, 0.6066], ["Be", 0.5111, 0.2968, 0.6327], ["O", 0.5667, 0.0708, 0.5968], ["Al", 0.9319, 0.7745, 0.7018], ["O", 0.9659, 0.1112, 0.6114], ["O", 0.6705, 0.5745, 0.5759], ["O", 0.3576, 0.586, 0.7533], ["O", 0.896, 0.8552, 0.9673], ["Al", 0.0391, 0.4926, 0.8602], ["Be", 0.1803, 0.8767, 0.915], ["O", 0.8343, 0.0592, 0.6765], ["O", 0.415, 0.7611, 0.8028], ["Be", 0.4413, 0.5076, 0.883], ["O", 0.2481, 0.8221, 0.8717], ["O", 0.6051, 0.8373, 0.8455], ["Be", 0.1261, 0.6041, 0.5358], ["O", 0.7095, 0.0719, 0.95], ["O", 0.2541, 0.8016, 0.9513], ["O", 0.3649, 0.4376, 0.8464], ["Be", 0.9043, 0.183, 0.7961], ["Al", 0.8375, 0.3283, 0.8739], ["Be", 0.0514, 0.3229, 0.7363], ["Be", 0.6592, 0.9563, 0.7732], ["O", 0.9703, 0.5243, 0.8103], ["O", 0.9837, 0.8827, 0.7437], ["O", 0.363, 0.4946, 0.5866], ["O", 0.1611, 0.517, 0.7282], ["O", 0.8038, 0.6876, 0.5363], ["Al", 0.0191, 0.5459, 0.7086], ["O", 0.1235, 0.6116, 0.88], ["O", 0.1978, 0.4584, 0.9398], ["Be", 0.2347, 0.335, 0.9529], ["Al", 0.5149, 0.9781, 0.6374], ["O", 0.0931, 0.4962, 0.6539], ["Be", 0.266, 0.3361, 0.8564], ["O", 0.9109, 0.0119, 0.9026], ["Al", 0.4849, 0.815, 0.5652], ["O", 0.9778, 0.0212, 0.5359], ["O", 0.189, 0.1386, 0.6405], ["O", 0.4776, 0.7765, 0.9128], ["O", 0.6509, 0.9299, 0.6553], ["O", 0.0534, 0.8206, 0.9032], ["O", 0.5125, 0.5731, 0.6389], ["Al", 0.0764, 0.2111, 0.6053], ["O", 0.693, 0.0395, 0.7367], ["O", 0.5726, 0.5816, 0.8804], ["Be", 0.1123, 0.0515, 0.5377], ["Be", 0.0333, 0.6828, 0.9191], ["Be", 0.5898, 0.9636, 0.8614], ["Be", 0.0558, 0.9557, 0.7031], ["O", 0.4081, 0.0599, 0.6642], ["O", 0.7408, 0.4362, 0.7854], ["Be", 0.4767, 0.1493, 0.5703], ["Be", 0.7149, 0.5856, 0.5297], ["O", 0.0666, 0.6574, 0.969], ["O", 0.8733, 0.4072, 0.5219], ["O", 0.1429, 0.5236, 0.5755], ["Be", 0.5827, 0.0851, 0.9372], ["O", 0.5929, 0.8487, 0.7597], ["O", 0.5283, 0.9973, 0.9055], ["Be", 0.8713, 0.7116, 0.8619], ["Be", 0.4197, 0.1572, 0.7015], ["O", 0.684, 0.2078, 0.7966], ["O", 0.6153, 0.4764, 0.7169], ["Be", 0.7294, 0.8013, 0.8398], ["Al", 0.1494, 0.8079, 0.5747], ["O", 0.4783, 0.28, 0.584], ["Be", 0.0719, 0.2753, 0.8325], ["O", 0.1417, 0.3048, 0.6996]]}, "definitions": "The barrier for holes is the channel's valence edge less the insulator's, and that for electrons is the insulator's conduction edge less the channel's. By our own rule, the glass's valence edge passes over one filled level for every 20 anions, which in oxides usually puts it 0.2 to 0.7 eV under the highest, and with nitrogen can put it further. Its conduction edge passes over up to as many empty levels that are spread over fewer than ten atoms.", "run_times": ["r²SCAN and HSE06 on the channel's crystal in our DFT code (8 atoms): 279 s on 16 vCPUs (AMD EPYC).", "melt, quench and vibrations of the glass with PET-MAD, 6 runs (147 atoms): 2,526 to 6,368 s each on 4 vCPUs (AMD EPYC).", "r²SCAN relaxation of the glass in our DFT code, 6 runs (147 atoms): 114 to 233 s each on 16 vCPUs (AMD EPYC).", "levels of the glass in our DFT code, once with HSE06 and twice with dielectric-dependent PBE0, 6 runs (147 atoms): 139 to 283 s each on 16 vCPUs (AMD EPYC, Intel Xeon).", "melt and quench of the insulator on the channel with PET-MAD, 10 runs (289 atoms): 816 to 2,009 s each on 16 vCPUs (AMD EPYC, Intel Xeon).", "r²SCAN relaxation of the stack in our DFT code, 10 runs (289 atoms): 295 to 456 s each on 16 vCPUs (Intel Xeon)."]}